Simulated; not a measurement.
{"formula": "ZnFeF4", "space_group": "Cmmm", "property": "lattice thermal conductivity", "of": {"temperature_K": 300}, "method": {"name": "the phonons' Boltzmann equation with three-phonon, four-phonon and isotope scattering but none by spins, and wave-like tunnelling between branches, on forces from r²SCAN+U", "program": "The DFT code, phono3py 4.13 and FourPhonon 1.3, with our own scripts for the force constants", "known_error": "In our test of r²SCAN near 300 K on 44 crystals that are bonded in three dimensions, it lay typically 13% above single crystals' measured values and 50% above polycrystals', and one in ten was off by a factor of 2. None of those was a metal or a magnet, or held hydrogen."}, "notes": ["The crystal is taken as perfectly ordered, and any mixing of its elements on one kind of site, as in a solid solution, would usually lower the conductivity, and greatly if their masses differ widely.", "The conductivity is a mean over directions, for the perfect lattice as it is at 0 K, whether or not that survives to this temperature.", "The force constants were fitted to the forces in 76 randomly displaced supercells, with Born charges found by perturbation theory with PBEsol+U, on the crystal as relaxed in that, with a U of 3.5 eV on Fe.", "The forces are those of the antiferromagnetic state that was calculated, at 0 K. Heat that the spins carry is left out, and so is their scattering of phonons. That scattering would lower the lattice's part, above all where the spins are disordered. In our test at 300 K, MnF₂, MnO and MnTe, and NiO and Fe₂O₃ with a U, came out at 0.7 to 1.4 times their measured conductivities, but Cr₂O₃ at 3.4 times.", "The strongest bonds set the cubic forces' share, which says little of a loosely held atom.", "The carriers' medians are weighted by the heat that each mode carries, and that of the free path needn't be the product of the other two. These medians follow whichever modes still carry the heat, so more scattering can raise them.", "Branches are counted from the lowest at each wavevector.", "The phonons' mesh has 1,666 wavevectors, and a listed mode's share of the heat is that of all its equivalent wavevectors together. The modes nearest Γ also stand for the longer waves that the mesh misses, so their shares, and those of the lowest frequencies, depend on the mesh.", "Tunnelling between branches is in the conductivity, and is left out of the shares of the heat and of the medians.", "An element's sites are numbered in the order in which the structure lists them.", "The heat capacity and the diffusivity too are the vibrations' alone.", "Wavevectors q are in the reciprocal axes of the conventional cell.", "The remaining notes are on the crystal's structure and ground state.", "In our tests on five chlorides and bromides, the gap in r²SCAN with a U was up to 1.5 eV too narrow. We have tested no fluoride, whose gap may be several eV too narrow.", "r²SCAN+U can choose the wrong magnetic order, or give one to a crystal that really has none."], "structure": {"cell": {"a": 6.653, "b": 6.655, "c": 3.219}, "sites": [["Zn", "2a", 0, 0, 0], ["Fe", "2c", 0.5, 0, 0.5], ["F", "4g", 0.2972, 0, 0], ["F", "4j", 0, 0.1962, 0.5]], "relaxed_in": "r²SCAN+U (U = 2.5 eV on Fe)", "starting_structure": "a calculated one from the Alexandria database"}, "values": {"conductivity_W_per_m_K": 7.0, "conductivity_by_axis_W_per_m_K": {"a": 6.2, "b": 6.1, "c": 8.7}, "isotopically_pure_conductivity_W_per_m_K": 7.0, "conductivity_in_100_nm_grains_W_per_m_K": 5.7, "conductivity_by_axis_within_one_100_nm_grain_W_per_m_K": {"a": 4.9, "b": 5.0, "c": 7.1}, "frequency_below_which_heat_is_carried_in_100_nm_grains_cm-1": {"50%": 95, "90%": 225}, "percent_of_heat_by_the_lowest_three_branches_in_100_nm_grains": 58, "lattice_thermal_diffusivity_mm2_per_s": 2.3, "isochoric_heat_capacity_MJ_per_m3_K": 3.02, "heat_carriers": {"median_free_path_nm": 14, "median_speed_km_per_s": 2.7, "median_lifetime_ps": 4.5, "percent_of_heat_capacity_that_carries_half_the_heat": 2.7}, "frequency_below_which_heat_is_carried_cm-1": {"50%": 83, "90%": 204}, "percent_of_heat_by_frequency_cm-1": {"0 to 50": 23, "50 to 100": 39, "100 to 150": 16, "150 to 200": 11, "200 to 250": 5, "250 to 300": 3, "over 300": 3}, "percent_of_heat_by_branch": {"1": 27, "2": 27, "3": 10, "4": 11, "5": 5, "6": 3, "7 to 18": 16}, "modes_that_carry_the_most_heat": [{"branch": 1, "at": "q = (0, 1/7, 1/17)", "equivalent_wavevectors": 4, "frequency_cm-1": 22, "speed_km_per_s": 2.7, "lifetime_ps": 60, "percent_of_heat": 1.5}, {"branch": 2, "at": "q = (0, 0, 1/17)", "equivalent_wavevectors": 2, "frequency_cm-1": 19, "speed_km_per_s": 3.0, "lifetime_ps": 96, "percent_of_heat": 1.5}, {"branch": 3, "at": "q = (0, 0, 1/17)", "equivalent_wavevectors": 2, "frequency_cm-1": 38, "speed_km_per_s": 6.2, "lifetime_ps": 23, "percent_of_heat": 1.4}, {"branch": 2, "at": "q = (0, 1/7, 1/17)", "equivalent_wavevectors": 4, "frequency_cm-1": 32, "speed_km_per_s": 3.5, "lifetime_ps": 34, "percent_of_heat": 1.4}, {"branch": 1, "at": "q = (1/7, 1/7, 1/17)", "equivalent_wavevectors": 8, "frequency_cm-1": 30, "speed_km_per_s": 2.7, "lifetime_ps": 30, "percent_of_heat": 1.3}, {"branch": 2, "at": "q = (1/7, 0, 0)", "equivalent_wavevectors": 2, "frequency_cm-1": 22, "speed_km_per_s": 3.0, "lifetime_ps": 65, "percent_of_heat": 1.2}, {"branch": 3, "at": "q = (1/7, 1/7, 0)", "equivalent_wavevectors": 4, "frequency_cm-1": 54, "speed_km_per_s": 5.2, "lifetime_ps": 12, "percent_of_heat": 1.1}, {"branch": 2, "at": "q = (1/7, 1/7, 1/17)", "equivalent_wavevectors": 8, "frequency_cm-1": 46, "speed_km_per_s": 4.1, "lifetime_ps": 10, "percent_of_heat": 1.0}], "heat_capacity_weighted_anharmonic_linewidth_percent_of_frequency": 3.4, "cubic_forces_at_classical_thermal_displacements_percent_of_harmonic": 22, "four_phonon_percent_of_heat_carrying_phonons_scattering": 14, "tunnelling_percent_of_conductivity": 6}, "ground_state": {"method": "r²SCAN+U", "program": "dft", "energy_above_hull_meV_per_atom": 7, "magnetic_order": "antiferromagnetic"}, "notes_on_the_results": {"notes": ["The conductivity would be 17% higher without four-phonon scattering, and unchanged in the relaxation-time approximation.", "Our own correction for the longest sound waves, which phono3py's mesh samples poorly, gives 7% of the conductivity.", "The grains' walls are taken to scatter every phonon. The conductivity in grains includes 0.40 W/(m K) of tunnelling, which was calculated again with the walls' scattering added to the modes' widths. The values by axis within one grain include tunnelling.", "Tunnelling isn't calculated again for the mean values without four-phonon scattering and with one isotope of each element, but is held at 0.40 W/(m K).", "By the fitted force constants, the lowest optical mode at Γ is 58 cm⁻¹, with 100% of its kinetic energy on F (54% on F1 and 46% on F2); and the lowest mode of the waves that double the cell, at the zone-boundary point q = (1, 0, 0), is 64 cm⁻¹, moving the atoms mostly along b, with 49% of its kinetic energy on Zn, 34% on Fe and 17% on F (16% on F2). A mode can be low because its atoms are heavy, so these shares needn't show which atom is held most loosely.", "A separate calculation of its harmonic spectrum, by frozen waves, found no imaginary mode at its own wavevectors."]}, "run_times": {"this_property": ["Drawing of randomly displaced supercells: 2 s on 4 vCPUs (AMD EPYC).", "r²SCAN+U single point, 75 runs (spin-polarised): from 34 s (36 atoms, 2×2×2 k-mesh) to 8.2 min (60 atoms, 12 k-points) on 4 vCPUs, summing to 2.6 h.", "r²SCAN+U single point, 5 runs (spin-polarised): from 26 s (48 atoms, 2×2×2 k-mesh) to 53 s (60 atoms, 2×2×2 k-mesh) on 16 vCPUs (AMD EPYC), summing to 3.0 min.", "PBEsol+U single point, 5 runs (12 atoms, spin-polarised): from 4 s (32 k-points, light settings) to 17 s (256 k-points) on 4 vCPUs, summing to 38 s.", "PBEsol+U search for the lowest filling of the orbitals, 2 runs (12 atoms, 45 k-points, spin-polarised, light settings): 9 to 31 s each on 4 vCPUs (Intel Xeon).", "PBEsol+U relaxation (12 atoms, 72 k-points, spin-polarised, 5 steps): 16 s on 4 vCPUs (Intel Xeon Platinum 8124M).", "PBEsol+U single point with band energies, 2 runs (12 atoms, 256 k-points, spin-polarised): 15 s (bands at 102 k-points) and 32 s (bands at 8 k-points) on 4 vCPUs (AMD EPYC).", "PBEsol+U DFPT permittivity and Born charges with their ground state (12 atoms, 108 k-points, further k-points of its own for the field's response, spin-polarised): 30 s on 16 vCPUs (AMD EPYC).", "phono3py and FourPhonon, phonon Boltzmann transport with three-phonon scattering and randomly sampled four-phonon processes, after a fit of force constants to given forces (6 atoms, 1,666 three-phonon q-points): 3.5 min on 16 vCPUs (AMD EPYC).", "Together these used 12 vCPU-hours."]}}